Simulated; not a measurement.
{"formula": "InHfS2", "space_group": "R-3m", "property": "orbital make-up of the electronic states", "method": {"name": "r²SCAN, with Löwdin's projections of the states", "program": "our DFT code", "known_error": "In our tests on 61 crystals, our DFT code and VASP agreed within 0.05 eV on a centre and 1 point on a share nine times in ten, but another choice of orbitals often changes a share by 10 to 60% of itself, and typically moves a centre by 0.1 eV, or by 0.3 for an early metal's d and 0.7 for a metal's p."}, "notes": ["Our DFT code projects the states on free atoms' orbitals, made orthogonal by Löwdin's method, and our own script averages over energy, so counts and shares are approximate.", "A shell's centre is the mean energy of the middle 80% of its filled states, over all its element's atoms, and its marks are the means around their 10% and 90% points. Its count includes its share of the bonds, so a formally empty shell has one too.", "Energies are from the Fermi level, and states are counted down to −17 eV. A shell may have gaps between its marks, so its centre is a mean and needn't be a level. Weight in a distant band can pull a mark far out, and the centre too.", "Densities of states are of both spins, and are converged to about 5%, except beside narrow peaks and in dips. Those at the Fermi level are averaged over about 0.1 eV, so beside a steep edge they take in its tail.", "The rest of the states lies in shells that aren't named, such as most elements' outer s, or in no orbital, as between the atoms. Most metals' empty p shells aren't projected on, so their neighbours' counts and shares take in part of that weight.", "These states are calculated without spin–orbit coupling, which would split Hf 5d and In 5p."], "values": {"filled_shells": {"In 5s": {"electrons_per_atom": 1.5, "centre_eV": -4.36, "lower_mark_eV": -6.9, "upper_mark_eV": -1.6}, "In 5p": {"electrons_per_atom": 1.4, "centre_eV": -3.11, "lower_mark_eV": null, "upper_mark_eV": -0.3}, "Hf 5d": {"electrons_per_atom": 2.8, "centre_eV": null, "lower_mark_eV": null, "upper_mark_eV": -1.3}, "S 3p": {"electrons_per_atom": 4.6, "centre_eV": -4.34, "lower_mark_eV": -6.1, "upper_mark_eV": -2.6}}, "states_at_the_fermi_level_per_eV_per_atom": 0.4, "mean_states_per_eV_per_atom_in_ranges_from_the_fermi_level": {"−1.5 to 0 eV": 0.17, "−0.3 to 0 eV": 0.37, "0 to 0.3 eV": 0.41, "0 to 1.5 eV": 0.48}, "shares_at_the_fermi_level_percent": {"Hf 5d": 48, "In 5p": 28, "S 3p": 12, "In 5s": 8, "the rest": 5}, "states_at_the_fermi_level_per_eV_per_atom_of_its_element": {"In 5s": 0.12, "In 5p": 0.44, "Hf 5d": 0.76, "S 3p": 0.094}}, "structure": {"cell": {"a": 3.557, "c": 26.922}, "sites": [["In", "3a", 0, 0, 0], ["Hf", "3b", 0, 0, 0.5], ["S", "6c", 0, 0, 0.1112]], "relaxed_in": "r²SCAN", "starting_structure": "a calculated one from the Alexandria database"}, "ground_state": {"method": "r²SCAN", "program": "our DFT code", "energy_above_hull_meV_per_atom": 49, "magnetic_order": "none"}, "notes_on_the_results": {"notes": ["Part of Hf 5d lies far down, among the s bands, which pull its lower mark down to −12.6 eV, and can pull its centre too, which comes out at −5.13 eV, so neither is given as a value.", "Part of In 5p lies far down, among the s bands, which pull its lower mark down to −8.9 eV, so that isn't given as a value.", "Within 1.5 eV of the Fermi level the density of states, per eV and atom and averaged over about 0.1 eV, is highest (0.63) at +1.15 eV. Within 1.5 eV of the Fermi level it is lowest (0.025) at −1.40 eV."]}, "run_times": {"this_property": ["Our DFT code, r²SCAN single point with density of states (4 atoms, 12×12×12 k-mesh, 21×21×21 k-mesh for the density of states): 18 s on 16 vCPUs (AMD EPYC)."]}}